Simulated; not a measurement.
{"series": "Ions by the loss of X from In(NH3)X2, in the gas", "what_changes": "the ligand X", "about": "These values are gathered from the members' own records, and the series may have further members that aren't given here. A pair of members is compared in the methods that have both. The methods disagree on it if two put it in opposite orders, each by more than any stated margin, and it's otherwise too close to tell if one is within that margin. Signs are counted likewise. A percentage is null where the mean size is within the margin. Agreement between methods doesn't show that they're right.", "quantities": [{"quantity": "the threshold at 0 K of dissociative attachment, with the electron on what is lost, in eV"}, {"quantity": "the threshold at 0 K of dissociative ionisation, in eV", "methods_and_checks": ["A threshold is the least energy that an electron has to bring for the parts at rest, with no barrier or resonance calculated, and a negative one means that the step gives out energy. Single points in PySCF, in a triple-zeta basis with diffuse functions (quadruple zeta for CCSD(T)), on ωB97X-D3(BJ) structures, with a shared spin–orbit shift and, unless the value is vertical, zero-point energy. A member may never have been made. Each ion has the lowest form that any start reached. Other isomers weren't searched for, and may lie lower. The check that follows covers only the members that are marked as within it. On 16 measured thresholds of dissociative ionisation (of halomethanes, three hydrides and three carbonyls), ωB97M-V is off by a mean of 0.25 eV (2.1%), which passes the limit of 3% that was set beforehand, as do its trends."], "members": [{"member": "e⁻ + InH2(NH3) → InH(NH3)⁺ + H + 2 e⁻ (X = H)", "ωB97M-V": 8.59, "PBE0-D3(BJ)": 8.46, "r²SCAN-D4": 8.55, "B2GP-PLYP-D3(BJ)": 8.42, "CCSD(T)": 8.58}, {"member": "e⁻ + InMe2(NH3) → InMe(NH3)⁺ + CH3 + 2 e⁻ (X = Me)", "ωB97M-V": 7.88, "PBE0-D3(BJ)": 7.74, "r²SCAN-D4": 7.65, "B2GP-PLYP-D3(BJ)": 7.71, "CCSD(T)": 7.87}, {"member": "e⁻ + InCl2(NH3) → InCl(NH3)⁺ + Cl + 2 e⁻ (X = Cl)", "ωB97M-V": 10.47, "PBE0-D3(BJ)": 10.4, "r²SCAN-D4": 10.5, "B2GP-PLYP-D3(BJ)": 10.37, "CCSD(T)": 10.45}], "agreement": {"margin": 0.05, "all methods": {"on_each_member's_sign": {"agree": 3, "disagree": 0}, "on_each_pair's_order": {"agree": 3, "disagree": 0}}, "PBE0-D3(BJ) against ωB97M-V": {"on_each_member's_sign": {"agree": 3, "disagree": 0}, "on_each_pair's_order": {"agree": 3, "disagree": 0}, "mean_difference": -0.113, "mean_absolute_difference_as_percent_of_the_mean_size": 1.3, "mean_absolute_difference_in_changes_between_members_as_percent_of_their_mean_size": 2.7}, "r²SCAN-D4 against ωB97M-V": {"on_each_member's_sign": {"agree": 3, "disagree": 0}, "on_each_pair's_order": {"agree": 3, "disagree": 0}, "mean_difference": -0.08, "mean_absolute_difference_as_percent_of_the_mean_size": 1.1, "mean_absolute_difference_in_changes_between_members_as_percent_of_their_mean_size": 10.0}, "B2GP-PLYP-D3(BJ) against ωB97M-V": {"on_each_member's_sign": {"agree": 3, "disagree": 0}, "on_each_pair's_order": {"agree": 3, "disagree": 0}, "mean_difference": -0.147, "mean_absolute_difference_as_percent_of_the_mean_size": 1.6, "mean_absolute_difference_in_changes_between_members_as_percent_of_their_mean_size": 2.7}, "CCSD(T) against ωB97M-V": {"on_each_member's_sign": {"agree": 3, "disagree": 0}, "on_each_pair's_order": {"agree": 3, "disagree": 0}, "mean_difference": -0.0133, "mean_absolute_difference_as_percent_of_the_mean_size": 0.1, "mean_absolute_difference_in_changes_between_members_as_percent_of_their_mean_size": 0.4}}}, {"quantity": "the threshold at 0 K of dissociative attachment, with the electron on what remains, in eV"}]}